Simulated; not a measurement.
{"formula": "AgIr2F11", "space_group": "I4/mcm", "property": "lattice thermal conductivity", "of": {"temperature_K": 300}, "method": {"name": "harmonic phonons by finite displacements in r²SCAN", "program": "The DFT code for the forces and phonopy 4.13 for the interpolation, with our own scripts for the force constants and sums"}, "notes": ["Wavevectors q are in the reciprocal axes of the conventional cell.", "The values leave out spin–orbit coupling.", "The remaining notes are on the crystal's structure and ground state.", "The ground state's band edges weren't searched for again with spin–orbit coupling, so its gap with that may be too wide. The ground state's two gaps alone don't show whether spin–orbit coupling has inverted the bands.", "With spin–orbit coupling a gap in r²SCAN is usually too narrow, unless the bands are inverted, so it needn't be nearer the real one than the gap without.", "The magnetic orders were compared without spin–orbit coupling, which is strong on Ir, and can change which is lowest.", "r²SCAN can choose the wrong magnetic order, or give one to a crystal that really has none."], "caution": "Some of these results are doubtful; see the notes after them.", "structure": {"cell": {"a": 9.002, "c": 10.402}, "sites": [["Ag", "4a", 0, 0, 0.25], ["Ir", "8h", 0.1566, 0.6566, 0], ["F", "4d", 0, 0.5, 0], ["F", "8h", 0.3015, 0.8015, 0], ["F", "32m", 0.0544, 0.237, 0.3716]], "relaxed_in": "r²SCAN", "starting_structure": "a calculated one from the Alexandria database"}, "values": {"conductivity_W_per_m_K": null}, "ground_state": {"method": "r²SCAN", "program": "dft", "energy_above_hull_meV_per_atom": 26, "magnetic_order": "antiferromagnetic"}, "notes_on_the_results": {"notes": ["No conductivity was calculated, since the Boltzmann equation needs every phonon to be real.", "Harmonic force constants are symmetric, but those from this crystal's frozen waves depart from that by up to 1.7 eV/Å², where under 0.01 is usual. So the waves' forces are unsound, perhaps because the electrons didn't keep one state as the atoms moved, and they don't show whether the crystal would distort. None of the spectrum's numbers counts as a value.", "With so small a gap the electrons are smeared by 0.15 eV, as a metal's are, which can put some of them across it.", "There are imaginary modes at 4 of the 4 wavevectors that were calculated. The lowest calculated mode is 872i cm⁻¹ at the zone-boundary point q = (0, 0, 1). It has 100% of its kinetic energy on F. F moves furthest.", "In a magnet with a gap, an imaginary mode of over half the spectrum's highest frequency may mean that the electrons' calculated state is itself unstable, or nearly so, to another order of charges or orbitals. Its size may then be far off, and it needn't show that the real crystal distorts.", "The remaining notes are on the crystal's structure and ground state.", "Without a U, the gap in r²SCAN of a compound with moments on an open d shell can be several times too narrow."], "on_the_method": {"known_error": "This calculation's forces are unsound, so the errors that the method had in our tests don't apply to it."}}, "run_times": {"this_property": ["r²SCAN single point, 56 runs (spin-polarised): from 66 s (56 atoms, 4×4×4 k-mesh) to 38 min (112 atoms, 32 k-points) on 16 vCPUs, summing to 14 h.", "phonopy, phonon spectrum and thermal properties from given force constants (28 atoms): 2 s on 4 vCPUs (AMD EPYC).", "phonopy, phonon density of states from given force constants (28 atoms): 2 s on 4 vCPUs (AMD EPYC).", "Together these used 232 vCPU-hours."]}}